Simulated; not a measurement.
{"series": "On surfaces of HfF₄, a metal atom takes 4 hfac in exchange for the surface's halide", "what_changes": "the face or the site", "about": "These values are gathered from the members' own records, and the series may have further members that aren't given here. A pair of members is compared in the methods that have both. The methods disagree on it if two put it in opposite orders, each by more than any stated margin, and it's otherwise too close to tell if one is within that margin. Signs are counted likewise. A percentage is null where the mean size is within the margin. Agreement between methods doesn't show that they're right.", "quantities": [{"quantity": "the energy to take up the last ligand from its acid, in eV", "methods_and_checks": ["A model of a step in thermal atomic layer etching. Materials and reagents are varied systematically, so this pair needn't be a known or workable etch. Each value is the energy of its equation's right side less the left, so a large positive one is a very unfavourable step. What isn't in square brackets is a gas. Each gas is the one written molecule, though some would condense or form dimers, as those of Al and Ga do strongly. Plane-wave PAW DFT, with no zero-point terms. Learned potentials proposed the structures, r²SCAN+rVV10 converged them, and any other method is a single point on those. RPBE has no dispersion term, so can put a state that dispersion binds, as it does a large adsorbed molecule, far too high. This sort missed our check against the temperatures at which chlorosilanes and TiCl₄ begin to etch fluoride powders, which tests only an order. Over 17 cases, the energy of an atom's whole removal from one flat face in r²SCAN+rVV10 put 28 of 38 like pairs (74%) in the measured order, where the mark was 75% and chance gives 50%. Those cases rest on seven slabs, and no other ligand or sort of surface was tested. With two or more ligands on the atom, one search alone can miss a far lower form. "], "members": [{"member": "HfF₄(-111)", "note": "[Hf with 3 hfac] + Hhfac → [Hf with 4 hfac] + HF. With 4 hfac, the Hf atom has moved 4.3 Å from its site, and is already partly removed. hfac is hexafluoroacetylacetonate. By a learned potential, the surface with 4 hfac on its Hf atom and 4 F fewer is metastable by about 1.0 eV. This slab ends otherwise than ZrF₄'s of the same face, with two terminal F on the site for one, so their difference isn't the element's.", "r²SCAN+rVV10": 1.58, "HSE06-D3(BJ)": 1.38, "rev-vdW-DF2": 1.08, "RPBE": -0.05, "ωB97M-V": 1.49}, {"member": "HfF₄(100)", "note": "[Hf with 3 hfac] + Hhfac → [Hf with 4 hfac] + HF. With 4 hfac, the Hf atom has moved 3.4 Å from its site, and is already partly removed. hfac is hexafluoroacetylacetonate. By a learned potential, the surface with 3 hfac on its Hf atom and 3 F fewer is metastable by about 1.4 eV. Its own record lists a doubt.", "r²SCAN+rVV10": 0.94, "HSE06-D3(BJ)": 1.15, "ωB97M-V": 0.85}, {"member": "HfF₄(100) with one added HfF₄ unit", "note": "[Hf with 3 hfac] + Hhfac → [Hf with 4 hfac] + HF. It starts from a rebuilt surface, 0.09 eV below the prepared one in r²SCAN+rVV10, in which the Hf atom has 6 F as neighbours. HSE06-D3(BJ), rev-vdW-DF2 and above all RPBE put the prepared surface below the rebuilt one, which shifts their values wherever only one side is rebuilt. With 3 hfac, 1 of the surface's own F has gone to a new site, and that state's energy includes this, on which the methods can differ much. hfac is hexafluoroacetylacetonate. Its own record lists a doubt.", "r²SCAN+rVV10": 0.44, "HSE06-D3(BJ)": 0.71, "rev-vdW-DF2": 0.68, "ωB97M-V": 0.42}, {"member": "amorphous HfF₄", "note": "[Hf with 3 hfac] + Hhfac → [Hf with 4 hfac] + HF. With 3 hfac, the Hf atom has moved 2.2 Å from its site. With 4 hfac, the Hf atom has moved 3.2 Å from its site, and is already partly removed. hfac is hexafluoroacetylacetonate. By a learned potential, the surface with 3 hfac on its Hf atom and 3 F fewer is metastable by about 0.8 eV. Its own record lists a doubt.", "r²SCAN+rVV10": 0.3, "HSE06-D3(BJ)": 0.38, "rev-vdW-DF2": 0.3, "RPBE": 0.54, "ωB97M-V": 0.27}]}, {"quantity": "the energy for the atom to leave with its ligands, in eV", "methods_and_checks": ["A model of a step in thermal atomic layer etching. Materials and reagents are varied systematically, so this pair needn't be a known or workable etch. Each value is the energy of its equation's right side less the left, so a large positive one is a very unfavourable step. What isn't in square brackets is a gas. Each gas is the one written molecule, though some would condense or form dimers, as those of Al and Ga do strongly. Plane-wave PAW DFT, with no zero-point terms. Learned potentials proposed the structures, r²SCAN+rVV10 converged them, and any other method is a single point on those. RPBE has no dispersion term, so can put a state that dispersion binds, as it does a large adsorbed molecule, far too high. This sort missed our check against the temperatures at which chlorosilanes and TiCl₄ begin to etch fluoride powders, which tests only an order. Over 17 cases, the energy of an atom's whole removal from one flat face in r²SCAN+rVV10 put 28 of 38 like pairs (74%) in the measured order, where the mark was 75% and chance gives 50%. Those cases rest on seven slabs, and no other ligand or sort of surface was tested. With two or more ligands on the atom, one search alone can miss a far lower form. "], "members": [{"member": "HfF₄(-111)", "note": "[Hf with 4 hfac] → [vacancy] + Hf(hfac)₄. With 4 hfac, the Hf atom has moved 4.3 Å from its site, and is already partly removed. By a learned potential, the surface with 4 hfac on its Hf atom and 4 F fewer is metastable by about 1.0 eV. This slab ends otherwise than ZrF₄'s of the same face, with two terminal F on the site for one, so their difference isn't the element's.", "r²SCAN+rVV10": 1.58, "HSE06-D3(BJ)": 1.1, "rev-vdW-DF2": 0.91, "RPBE": -1.44, "ωB97M-V": 1.5}, {"member": "HfF₄(100)", "note": "[Hf with 4 hfac] → [vacancy] + Hf(hfac)₄. With 4 hfac, the Hf atom has moved 3.4 Å from its site, and is already partly removed. By a learned potential, the surface with 4 hfac on its Hf atom and 4 F fewer is metastable by about 0.2 eV. Its own record lists a doubt.", "r²SCAN+rVV10": 2.54, "HSE06-D3(BJ)": 1.31, "rev-vdW-DF2": 1.04, "ωB97M-V": 2.57}, {"member": "HfF₄(100) with one added HfF₄ unit", "note": "[Hf with 4 hfac] → [vacancy] + Hf(hfac)₄. It starts from a rebuilt surface, 0.09 eV below the prepared one in r²SCAN+rVV10, in which the Hf atom has 6 F as neighbours. HSE06-D3(BJ), rev-vdW-DF2 and above all RPBE put the prepared surface below the rebuilt one, which shifts their values wherever only one side is rebuilt. Its own record lists a doubt.", "r²SCAN+rVV10": 2.42, "HSE06-D3(BJ)": 1.42, "rev-vdW-DF2": 1.18, "ωB97M-V": 2.4}, {"member": "amorphous HfF₄", "note": "[Hf with 4 hfac] → [vacancy] + Hf(hfac)₄. With 4 hfac, the Hf atom has moved 3.2 Å from its site, and is already partly removed. By a learned potential, the surface with 4 hfac on its Hf atom and 4 F fewer is metastable by about 0.3 eV. Its own record lists a doubt.", "r²SCAN+rVV10": 2.2, "HSE06-D3(BJ)": 1.42, "rev-vdW-DF2": 1.18, "RPBE": -2.42, "ωB97M-V": 2.18}]}, {"quantity": "the energy of the whole removal from this site, in eV", "methods_and_checks": ["A model of a step in thermal atomic layer etching. Materials and reagents are varied systematically, so this pair needn't be a known or workable etch. Each value is the energy of its equation's right side less the left, so a large positive one is a very unfavourable step. What isn't in square brackets is a gas. Each gas is the one written molecule, though some would condense or form dimers, as those of Al and Ga do strongly. Plane-wave PAW DFT, with no zero-point terms. Learned potentials proposed the structures, r²SCAN+rVV10 converged them, and any other method is a single point on those. RPBE has no dispersion term, so can put a state that dispersion binds, as it does a large adsorbed molecule, far too high. This sort missed our check against the temperatures at which chlorosilanes and TiCl₄ begin to etch fluoride powders, which tests only an order. Over 17 cases, the energy of an atom's whole removal from one flat face in r²SCAN+rVV10 put 28 of 38 like pairs (74%) in the measured order, where the mark was 75% and chance gives 50%. Those cases rest on seven slabs, and no other ligand or sort of surface was tested. With two or more ligands on the atom, one search alone can miss a far lower form. "], "members": [{"member": "HfF₄(-111)", "note": "[surface] + 4 Hhfac → [vacancy] + Hf(hfac)₄ + 4 HF. This slab ends otherwise than ZrF₄'s of the same face, with two terminal F on the site for one, so their difference isn't the element's.", "r²SCAN+rVV10": 2.23, "HSE06-D3(BJ)": 2.27, "rev-vdW-DF2": 2.05, "RPBE": 2.47, "ωB97M-V": 1.98}, {"member": "HfF₄(100)", "note": "[surface] + 4 Hhfac → [vacancy] + Hf(hfac)₄ + 4 HF. Its own record lists a doubt.", "r²SCAN+rVV10": 2.92, "HSE06-D3(BJ)": 2.7, "rev-vdW-DF2": 2.39, "RPBE": 2.11, "ωB97M-V": 2.71}, {"member": "HfF₄(100) with one added HfF₄ unit", "note": "[surface] + 4 Hhfac → [vacancy] + Hf(hfac)₄ + 4 HF. It starts from a rebuilt surface, 0.09 eV below the prepared one in r²SCAN+rVV10, in which the Hf atom has 6 F as neighbours. HSE06-D3(BJ), rev-vdW-DF2 and above all RPBE put the prepared surface below the rebuilt one, which shifts their values wherever only one side is rebuilt. Its own record lists a doubt.", "r²SCAN+rVV10": 1.48, "HSE06-D3(BJ)": 1.08, "ωB97M-V": 1.29}, {"member": "amorphous HfF₄", "note": "[surface] + 4 Hhfac → [vacancy] + Hf(hfac)₄ + 4 HF. Its own record lists a doubt.", "r²SCAN+rVV10": 2.27, "HSE06-D3(BJ)": 2.2, "rev-vdW-DF2": 1.93, "RPBE": 2.02, "ωB97M-V": 2.08}]}]}